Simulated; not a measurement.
{"formula": "AuScSe2", "space_group": "R-3m", "property": "Bader charges", "method": {"name": "r²SCAN+rVV10, with Bader's analysis of the density", "program": "our DFT code", "known_error": "In our tests on over 100 crystals, our DFT code's and VASP's mean charges of an element differed by 0.01 e in the median, and by about 0.3 e at most, in perchlorates, where our DFT code's match a calculation with all the electrons."}, "notes": ["A Bader charge is not an oxidation state: in a salt it's usually smaller, and in an alloy it also counts how the atoms share the space.", "Our own script averages the atoms' charges, and gives any maximum of the density on a bond between two like atoms of a non-metal or metalloid to those atoms.", "The values leave out spin–orbit coupling.", "The remaining notes are on the crystal's structure and ground state.", "With spin–orbit coupling a gap in r²SCAN+rVV10 is usually too narrow, so it needn't be nearer the real one than the gap without."], "caution": "The crystal's structure or ground state is in some doubt; see the notes after the results.", "structure": {"cell": {"a": 3.918, "c": 23.101}, "sites": [["Au", "3a", 0, 0, 0], ["Sc", "3b", 0, 0, 0.5], ["Se", "6c", 0, 0, 0.1038]], "relaxed_in": "r²SCAN+rVV10", "starting_structure": "a calculated one from the Alexandria database"}, "values": {"mean_charges_e": {"Au": 0.08, "Sc": 1.8, "Se": -0.94}, "mean_basin_volumes_Å3": {"Au": 31.6, "Sc": 10.6, "Se": 30.1}}, "ground_state": {"method": "r²SCAN+rVV10", "program": "our DFT code", "energy_above_hull_meV_per_atom": 106, "magnetic_order": "none"}, "notes_on_the_results": {"notes": ["The remaining notes are on the crystal's structure and ground state.", "At its size, the gap in r²SCAN+rVV10 is typically 20 to 40% too narrow, by our tests, and can be under half the real one."]}, "run_times": {"this_property": ["Our DFT code, r²SCAN+rVV10 single point with Bader charges (4 atoms, 400 k-points): 12 s on 4 vCPUs (AMD EPYC)."]}}